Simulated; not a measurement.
{"formula": "AgZn3GaS5", "space_group": "P1", "property": "refractive index and optical absorption", "method": {"name": "r²SCAN by independent particles, moved to HSE06's gap, without excitons, local fields, phonons or spin–orbit coupling", "program": "dft", "known_error": "In our tests on 54 crystals with direct gaps over 1.2 eV, it missed the refractive index measured below the gap by 3% on average, while Abbe numbers were about a quarter too high, and absorption near the edge was often only half the measured."}, "notes": ["The onsets share the error of HSE06's gap. In our tests on 80 compounds of Cu or Ag, HSE06 missed the measured gap by 0.35 eV on average, and was usually too narrow.", "The remaining notes are on the crystal's structure and ground state.", "r²SCAN puts Cu's and Ag's filled d levels too high, so such a compound's gap is typically 0.6 to 1.1 eV too narrow, and can close."], "values": {"refractive_index_at_long_wavelengths": 2.34, "electronic_permittivity": 5.46, "refractive_index_at_589_nm": 2.45, "refractive_index_at_589_nm_by_polarisation": {"at 32° from b": 2.44, "at 51° from c": 2.44, "at 4° from a": 2.46}, "birefringence_at_long_wavelengths": 0.02, "birefringence_at_589_nm": 0.022, "abbe_number": 15, "onset_of_direct_absorption_at_1_per_μm_eV": 2.94, "onset_above_band_gap_eV": 0.08, "onset_of_direct_absorption_at_10_per_μm_eV": 4.15, "direct_absorption_at_589_nm_per_μm": 0, "efficiency_of_an_ideal_solar_cell_0.5_μm_thick_by_direct_absorption_percent": 5.2}, "structure": {"cell": {"a": 6.339, "b": 6.667, "c": 10.193, "alpha": 70.97, "beta": 90, "gamma": 89.96}, "sites": [["Ag", "1a", 0, 0, 0], ["Ag", "1a", 0.4981, 0.1329, 0.4015], ["Zn", "1a", 0.0056, 0.7866, 0.407], ["Zn", "1a", 0.0064, 0.4077, 0.1982], ["Zn", "1a", 0.497, 0.3434, 0.9973], ["Zn", "1a", 0.5087, 0.9243, 0.8072], ["Zn", "1a", 0.512, 0.5241, 0.6027], ["Zn", "1a", 1.0029, 0.596, 0.8029], ["Ga", "1a", 0.0052, 0.1915, 0.6002], ["Ga", "1a", 0.5057, 0.7268, 0.2027], ["S", "1a", 0.1007, 0.1283, 0.4016], ["S", "1a", 0.1356, 0.5154, 0.6051], ["S", "1a", 0.1349, 0.3567, 1.0011], ["S", "1a", 0.1393, 0.9303, 0.784], ["S", "1a", 0.1457, 0.7206, 0.2161], ["S", "1a", 0.6025, 0.9985, 0.0085], ["S", "1a", 0.6338, 0.6, 0.7976], ["S", "1a", 0.6369, 0.7737, 0.4], ["S", "1a", 0.6377, 0.4181, 0.1877], ["S", "1a", 0.6456, 0.1926, 0.6179]], "relaxed_in": "r²SCAN", "starting_structure": "a calculated one from the Materials Project"}, "ground_state": {"method": "r²SCAN", "program": "dft", "energy_above_hull_meV_per_atom": 13, "magnetic_order": "none"}, "notes_on_the_results": {"notes": ["Every transition is moved up by 0.68 eV, which makes the least direct gap 2.86 eV, as in HSE06. That is also its band gap.", "The transition across r²SCAN's least direct gap, at Γ, is allowed: its Kane energy 2|p|²/m is 2.27 eV, as a mean over polarisations. Another strong transition lies only 0.10 eV higher, and isn't counted.", "Some polarisation reaches 1 per μm at 2.88 eV, and at 3.00 eV all of them do, a spread of 0.12 eV. The first polarisation lies at 13° from b and the last at 17° from a, 90° apart.", "Up to 10 eV, the mean ε₂, smoothed, has a peak of 9.1 at 7.0 eV.", "Sunlight (AM1.5G) offers 2.7 mA/cm² above the band gap of 2.86 eV, of which a film 500 nm thick on a mirror, with no reflection at its front, absorbs 2.2. With only the radiative loss of a perfect absorber with that gap, a film's efficiency would be 5.2%."]}, "run_times": {"this_property": ["HSE06 single point (20 atoms, 24 k-points): 31 s on 16 vCPUs (AMD EPYC).", "r²SCAN single point with independent-particle optics (20 atoms, 36 k-points, 78 empty bands): 16 min on 4 vCPUs (AMD EPYC).", "r²SCAN single point with independent-particle optics (20 atoms, 36 k-points, 1 k-point for the optics, 33 empty bands): 26 s on 16 vCPUs (AMD EPYC).", "Together these used 79 vCPU-minutes."]}}